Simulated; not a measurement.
{"formula": "La3RhIr2Sn3", "space_group": "P-62m", "property": "orbital make-up of the electronic states", "method": {"name": "r²SCAN, with Löwdin's projections of the states", "program": "our DFT code", "known_error": "In our tests on 61 crystals, our DFT code and VASP agreed within 0.05 eV on a centre and 1 point on a share nine times in ten, but another choice of orbitals often changes a share by 10 to 60% of itself, and typically moves a centre by 0.1 eV, or by 0.3 for an early metal's d and 0.7 for a metal's p."}, "notes": ["Our DFT code projects the states on free atoms' orbitals, made orthogonal by Löwdin's method, and our own script averages over energy, so counts and shares are approximate.", "A shell's centre is the mean energy of the middle 80% of its filled states, over all its element's atoms, and its marks are the means around their 10% and 90% points. Its count includes its share of the bonds, so a formally empty shell has one too.", "Energies are from the Fermi level, and states are counted down to −12 eV, or −17 for La 5d, Sn 5s and Sn 5p. A shell may have gaps between its marks, so its centre is a mean and needn't be a level. Weight in a distant band can pull a mark far out, and the centre too.", "Densities of states are of both spins, and are converged to about 5%, except beside narrow peaks and in dips. Those at the Fermi level are averaged over about 0.1 eV, so beside a steep edge they take in its tail.", "The rest of the states lies in shells that aren't named, such as most elements' outer s, or in no orbital, as between the atoms. Most metals' empty p shells aren't projected on, so their neighbours' counts and shares take in part of that weight.", "The d shell of La is wide enough to take in part of the neighbours' states, so its weight in the filled states and at the Fermi level can be too high.", "The f shell of La is empty in the free atom, so its count is mixed in from other states, and its weight in the filled states and at the Fermi level depends much on the projection.", "These states are calculated without spin–orbit coupling, which would split Ir 5d and Sn 5p."], "structure": {"cell": {"a": 7.514, "c": 4.242}, "sites": [["La", "3f", 0.4181, 0, 0], ["Rh", "1a", 0, 0, 0], ["Ir", "2d", "1/3", "2/3", 0.5], ["Sn", "3g", 0.7551, 0, 0.5]], "relaxed_in": "r²SCAN", "starting_structure": "a calculated one from the Open Quantum Materials Database"}, "values": {"filled_shells": {"La 5d": {"electrons_per_atom": 2.2, "centre_eV": -2.54, "lower_mark_eV": -6.2, "upper_mark_eV": -0.3}, "La 4f": {"electrons_per_atom": 0.2, "centre_eV": -1.7, "lower_mark_eV": -3.4, "upper_mark_eV": -0.3}, "Rh 4d": {"electrons_per_atom": 8.4, "centre_eV": -2.34, "lower_mark_eV": -3.8, "upper_mark_eV": -1.2}, "Ir 5d": {"electrons_per_atom": 8.1, "centre_eV": -2.25, "lower_mark_eV": -3.4, "upper_mark_eV": -1.1}, "Sn 5s": {"electrons_per_atom": 1.3, "centre_eV": -7.56, "lower_mark_eV": -9.2, "upper_mark_eV": -3.5}, "Sn 5p": {"electrons_per_atom": 2.7, "centre_eV": -2.77, "lower_mark_eV": -6.5, "upper_mark_eV": -0.4}}, "states_at_the_fermi_level_per_eV_per_atom": 0.76, "mean_states_per_eV_per_atom_in_ranges_from_the_fermi_level": {"−1.5 to 0 eV": 0.66, "−0.3 to 0 eV": 0.62, "0 to 0.3 eV": 0.51, "0 to 1.5 eV": 0.46}, "shares_at_the_fermi_level_percent": {"La 5d": 34, "Sn 5p": 28, "Ir 5d": 17, "Rh 4d": 8, "La 4f": 5, "Sn 5s": 1, "the rest": 8}, "states_at_the_fermi_level_per_eV_per_atom_of_its_element": {"La 5d": 0.77, "La 4f": 0.11, "Rh 4d": 0.56, "Ir 5d": 0.57, "Sn 5s": 0.027, "Sn 5p": 0.64}}, "ground_state": {"method": "r²SCAN", "program": "our DFT code", "energy_above_hull_meV_per_atom": 1, "magnetic_order": "none"}, "notes_on_the_results": {"notes": ["Within 1.5 eV of the Fermi level the density of states, per eV and atom and averaged over about 0.1 eV, is highest (0.94) at −0.50 eV. Within 1.5 eV of the Fermi level it is lowest (0.28) at +0.85 eV."]}, "run_times": {"this_property": ["Our DFT code, r²SCAN single point with density of states (9 atoms, 324 k-points, 1,600-point k-mesh for the density of states): 29 s on 16 vCPUs (AMD EPYC)."]}}